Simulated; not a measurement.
{"formula": "Rb3AuGe4", "space_group": "Pmmn", "property": "lattice thermal conductivity", "of": {"temperature_K": 600}, "method": {"name": "the phonons' Boltzmann equation with three-phonon, four-phonon and isotope scattering, and wave-like tunnelling between branches, on forces from r²SCAN", "program": "The DFT code, phono3py 4.13 and FourPhonon 1.3, with our own scripts for the force constants", "known_error": "In our tests near 300 K, some in PBEsol, crystals that were too anharmonic for this method or had imaginary modes came out at 0.3 to 4 times the measured value."}, "notes": ["An element's sites are numbered in the order in which the structure lists them.", "Wavevectors q are in the reciprocal axes of the conventional cell.", "The values leave out spin–orbit coupling.", "The remaining notes are on the crystal's structure and ground state.", "In an intermetallic compound, boride, carbide or silicide of a transition metal, the gap in r²SCAN can be too wide as well as too narrow."], "caution": "Some of these results are doubtful; see the notes after them.", "values": {"conductivity_W_per_m_K": null}, "structure": {"origin_choice": 2, "cell": {"a": 6.943, "b": 12.505, "c": 6.136}, "sites": [["Rb", "2a", 0.25, 0.25, 0.0705], ["Rb", "4e", 0.25, 0.0149, 0.6661], ["Au", "2b", 0.25, 0.75, 0.8096], ["Ge", "4e", 0.25, 0.6404, 0.1724], ["Ge", "4f", 0.5543, 0.25, 0.5576]], "relaxed_in": "r²SCAN", "starting_structure": "a measured one from the Crystallography Open Database"}, "ground_state": {"method": "r²SCAN", "program": "dft", "energy_above_hull_meV_per_atom": 0, "magnetic_order": "none"}, "notes_on_the_results": {"notes": ["The conductivity isn't settled, since in displacements as large as thermal motion's at 600 K the cubic forces are 32.8% of the harmonic ones, and we trust force constants of the lattice at rest only up to 30%. The fitted force constants give no imaginary phonon.", "Its phonons' widths are on average 15.7% of their frequencies, counting none as over 100%, where we trust this perturbation theory only up to 8%. Without four-phonon scattering, whose calculated rates are unsure once they are so high, the mean width would be 7.6%. The solution itself came to 0.31 W/(m K), as a mean over directions. That and the figures below may be far off, and count as no values. In our tests, crystals that were too anharmonic mostly came out at 0.4 to 0.9 times their measured conductivities, but CuI at 4 times. The force constants were fitted to the forces in 86 randomly displaced supercells, with Born charges found by perturbation theory with r²SCAN.", "By direction, the solution came to 0.25 W/(m K) along a, 0.23 along b and 0.46 along c.", "The heat capacity is 1.24 MJ/(m³ K). In displacements as large as classical thermal motion's, the cubic forces are 33% of the harmonic ones. The strongest bonds set that figure, which says little of a loosely held atom. Over all the modes, most of which carry little heat, the phonons' widths are on average 15.7% of their frequencies, and would be 7.6% without four-phonon scattering. Four-phonon collisions make 25% of the scattering of those that carry the heat.", "Half of the heat is carried by phonons below 21 cm⁻¹, and nine tenths below 54, in a spectrum that reaches 264 and whose widest gap runs from 205 to 261. Half is carried by free paths of over 6.7 nm, in modes that hold 0.53% of the heat capacity. Half is carried by phonons that are faster than 1.3 km/s, and half by those that live longer than 4.2 ps. These medians follow whichever modes still carry the heat, so more scattering can raise them.", "By frequency, in steps of 10 cm⁻¹ from zero, the shares of the heat are 12, 28, 30, 11, 6, 5 and 2%, with 5% above 70. By branch, counted from the lowest at each wavevector, the first 6 carry 15, 21, 29, 5, 7 and 3%, and the other 42 together 20%.", "These are the 8 modes with the largest shares of the heat on this mesh of 495 wavevectors, each with its number of equivalent wavevectors, its frequency, speed and lifetime, and their joint share: branch 3 at q = (0, 0, 1/11), ×2, 20 cm⁻¹, 3.9 km/s, 13 ps, 5.5%; branch 3 at q = (0, 1/5, 1/11), ×4, 21 cm⁻¹, 3.2 km/s, 9.3 ps, 4.7%; branch 3 at q = (1/9, 0, 1/11), ×4, 21 cm⁻¹, 3.5 km/s, 7.5 ps, 4.7%; branch 3 at q = (1/9, 0, 0), ×2, 14 cm⁻¹, 2.5 km/s, 13 ps, 2.5%; branch 2 at q = (1/9, 1/5, 1/11), ×8, 17 cm⁻¹, 1.8 km/s, 8.2 ps, 2.3%; branch 3 at q = (1/9, 1/5, 1/11), ×8, 23 cm⁻¹, 2.4 km/s, 4.2 ps, 2.1%; branch 2 at q = (1/9, 0, 1/11), ×4, 14 cm⁻¹, 2.0 km/s, 9.9 ps, 2.0%; branch 1 at q = (0, 1/5, 0), ×2, 7 cm⁻¹, 1.3 km/s, 39 ps, 2.0%. The modes nearest Γ also stand for the longer waves that the mesh misses, so their shares, and those of the lowest frequencies, depend on the mesh. The four-phonon rates are sampled at random, so the lifetime and share of a mode that is scattered mostly that way can be far off.", "It would be 26% higher without four-phonon scattering, the same with one isotope of each element, and the same by relaxation times. Tunnelling between modes gives 37% of it, or 0.12 W/(m K), which is left out of the shares of the heat above. Our own correction for the longest sound waves, which phono3py's mesh samples poorly, gives 10% of the conductivity. In grains of 100 nm, whose walls scatter every phonon, it is 0.29 W/(m K), or 94% as much. That includes 0.12 W/(m K) of tunnelling, which was calculated again with the walls' scattering added to the modes' widths. Of the heat in those grains, tunnelling aside, half is carried below 23 cm⁻¹ and nine tenths below 57, and the lowest three branches carry 60%. With tunnelling, the conductivity within such a grain is 0.23 W/(m K) along a, 0.21 along b and 0.41 along c. Tunnelling isn't calculated again for the mean values without four-phonon scattering and with one isotope of each element, but is held at 0.12 W/(m K).", "By the fitted force constants, the lowest optical mode at Γ is 23 cm⁻¹, moving the atoms mostly along a, with 48% of its kinetic energy on Au, 33% on Ge (18% on Ge2 and 15% on Ge1) and 19% on Rb (18% on Rb1); and the lowest mode of the waves that double the cell, at q = (0, 0, 1/2), is 16 cm⁻¹, moving the atoms mostly along b, with 89% of its kinetic energy on Rb (67% on Rb1 and 23% on Rb2) and 11% on Ge. Under 40 cm⁻¹ the fit can be off by tens of cm⁻¹, and can hide a weak instability. A mode can be low because its atoms are heavy, so these shares needn't show which atom is held most loosely.", "At 600 K its phonons are strongly damped. Heat then also shifts their frequencies, which is left out, and can change the value by a third or more.", "A separate calculation of its harmonic spectrum, by frozen waves, found no imaginary mode at its own wavevectors."]}, "run_times": {"this_property": ["Drawing of randomly displaced supercells: 2 s on 4 vCPUs (AMD EPYC).", "r²SCAN single point, 90 runs: from 14 s (48 atoms, 6 k-points) to 58 s (80 atoms, 2×2×2 k-mesh) on 16 vCPUs (AMD EPYC), summing to 41 min.", "r²SCAN DFPT permittivity and Born charges with their ground state (16 atoms, 48 k-points, 168-point k-mesh for the density and further k-points of its own for the field's response): 2.6 min on 16 vCPUs (AMD EPYC).", "phono3py and FourPhonon, phonon Boltzmann transport with three-phonon scattering and randomly sampled four-phonon processes, after a fit of force constants to given forces (16 atoms, 495 three-phonon q-points): 2.3 min on 16 vCPUs (AMD EPYC).", "Together these used 12 vCPU-hours."]}}